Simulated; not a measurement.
{"formula": "UOCl4", "space_group": "I4/m", "property": "refractive index and optical absorption", "method": {"name": "r²SCAN+rVV10 by independent particles, moved to HSE06's gap, without excitons, local fields, phonons or spin–orbit coupling", "program": "dft", "known_error": "In our tests on 54 crystals with direct gaps over 1.2 eV, it missed the refractive index measured below the gap by 3% on average, while Abbe numbers were about a quarter too high, and absorption near the edge was often only half the measured."}, "notes": ["The onsets share the error of HSE06's gap. In our three tests on gaps that end in an empty f level, HSE06 without spin–orbit coupling lay 0 to 1.1 eV above the measured optical gap.", "The remaining notes are on the crystal's structure and ground state.", "Where empty 5f levels set the gap, that in r²SCAN+rVV10 can be far narrower than a hybrid functional's, and we haven't tested it against measurement.", "With spin–orbit coupling a gap in r²SCAN+rVV10 is usually too narrow, so it needn't be nearer the real one than the gap without."], "caution": "Some of these results are doubtful; see the notes after them.", "structure": {"cell": {"a": 8.792, "c": 4.08}, "sites": [["U", "2a", 0, 0, 0], ["O", "2b", 0, 0, 0.5], ["Cl", "8h", 0.0736, 0.2713, 0]], "relaxed_in": "r²SCAN+rVV10", "starting_structure": "a calculated one, made by putting other elements into a structure from the Materials Project or the Crystallography Open Database and relaxing it with the learned potential PET-OMat"}, "values": {"refractive_index_at_long_wavelengths": 2.04, "electronic_permittivity": 4.15, "refractive_index_at_589_nm": 2.15, "refractive_index_at_589_nm_by_polarisation": {"across c": 2.22, "along c": 2.02}, "birefringence_at_long_wavelengths": 0.157, "birefringence_at_589_nm": 0.2, "abbe_number": 11, "onset_of_direct_absorption_at_1_per_μm_eV": 3.14, "onset_above_band_gap_eV": 0.29, "onset_of_direct_absorption_at_10_per_μm_eV": 3.4, "direct_absorption_at_589_nm_per_μm": 0, "efficiency_of_an_ideal_solar_cell_0.5_μm_thick_by_direct_absorption_percent": 2.3}, "ground_state": {"method": "r²SCAN+rVV10", "program": "dft", "energy_above_hull_meV_per_atom": 25, "magnetic_order": "none"}, "notes_on_the_results": {"notes": ["Every transition is moved up by 1.37 eV, which makes the least direct gap 3.03 eV, as in HSE06. The band gap in HSE06 is 2.86 eV, and without phonons nothing is absorbed between the two.", "The transition across r²SCAN+rVV10's least direct gap, at Γ, is forbidden or nearly so: its Kane energy 2|p|²/m is under 0.01 eV. No transition at that point up to 3.0 eV higher has a mean Kane energy of 1 eV.", "Some polarisation reaches 1 per μm at 3.14 eV, and at 3.37 eV all of them do, a spread of 0.23 eV. By axis, it is first reached at 3.14 eV across c and 3.37 eV along c. In between, the strongest absorption falls back to 0.26 per μm, at 3.27 eV.", "Up to 10 eV, the mean ε₂, smoothed by 0.1 eV, has 5 peaks, of which the lowest in energy and the most prominent are 6.1 at 3.8 eV, 4.7 at 4.3 eV, 5.1 at 6.7 eV and 3.9 at 8.2 eV.", "Sunlight (AM1.5G) offers 2.7 mA/cm² above the band gap of 2.86 eV, of which a film 500 nm thick on a mirror, with no reflection at its front, absorbs 1.0 by direct transitions. With only the radiative loss of a perfect absorber with that gap, a film's efficiency would be 2.3%.", "Local fields would lower the index and the absorption most for light polarised perpendicular to its chains. With an empty 5f shell, the real absorption can begin far under HSE06's gap. UO₃'s begins about 1 eV under it (Wei et al., Chem. Sci. 16, 6744, 2025), and uranyl salts absorb from 2.5 eV (Skrodzki et al., Sci. Rep. 8, 11629, 2018), though our HSE06 gives UO₂F₂ a gap of 5.0 eV. If p, d or f levels of uranium form a band edge, spin–orbit coupling mixes them, which can brighten a weak or forbidden transition, though not one that parity forbids, and can shrink the spread between polarisations. r²SCAN+rVV10 misplaces the f levels of uranium, so the transitions from or to them are unreliable.", "Spin–orbit coupling, which is left out, narrows the least direct gap by 0.26 eV, and may move the onsets by as much."]}, "run_times": {"this_property": ["HSE06 single point with band energies (6 atoms, 81 k-points, bands at 6 k-points): 49 s on 16 vCPUs (AMD EPYC).", "r²SCAN+rVV10 single point with independent-particle optics (6 atoms, 160 k-points, 80-point k-mesh for the optics, 66 bands, k·p interpolation between the k-points): 18 s on 4 vCPUs (AMD EPYC).", "r²SCAN+rVV10 single point with independent-particle optics (6 atoms, 160 k-points, 1 k-point for the optics, 24 empty bands): 15 s on 4 vCPUs (AMD EPYC).", "Together these used 15 vCPU-minutes."]}}